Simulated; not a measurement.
{"formula": "Hf4SiN3", "space_group": "P6_3/mmc", "property": "plasma frequency and Fermi velocity", "method": {"name": "r²SCAN", "program": "The DFT code and BoltzTraP2 26.3.1", "known_error": "In our tests on 28 metals, its plasma frequencies missed the measured ones by 13% in the median and were mostly too high, most of all in the magnets Fe and FeSn, at 1.7 and 2.6 times the measured."}, "notes": ["BoltzTraP2 interpolated the bands from 616 irreducible k-points. The sums over the Fermi surface are at 300 K, without spin–orbit coupling. The plasma frequency is Drude's, unscreened. All electrons are taken to have one mean free path λ, which isn't calculated. Correlations that make electrons heavier are left out."], "structure": {"cell": {"a": 3.202, "c": 23.754}, "sites": [["Hf", "4e", 0, 0, 0.1641], ["Hf", "4f", "1/3", "2/3", 0.0565], ["Si", "2c", "1/3", "2/3", 0.25], ["N", "2a", 0, 0, 0], ["N", "4f", "1/3", "2/3", 0.6089]], "relaxed_in": "r²SCAN", "starting_structure": "a calculated one from the Open Quantum Materials Database"}, "values": {"plasma_frequency_eV": 4.82, "rms_fermi_velocity_1e5_m_per_s": 5.71, "resistivity_times_mean_free_path_1e-16_ohm_m2": 12.8, "lowest_plasma_frequency_eV": 4.7, "highest_plasma_frequency_eV": 4.88, "resistivity_times_mean_free_path_along_best_axis_1e-16_ohm_m2": 12.5, "resistivity_times_mean_free_path_along_worst_axis_1e-16_ohm_m2": 13.3}, "ground_state": {"method": "r²SCAN", "program": "dft", "energy_above_hull_meV_per_atom": 126, "magnetic_order": "none"}, "notes_on_the_results": {"notes": ["The plasma frequency is 4.88 eV in the ab plane and 4.70 along c, with a root mean square of 4.82. On their own k-mesh, these sums have 0.36 states per eV and atom at the Fermi level.", "The resistivity times λ is 12.5 × 10⁻¹⁶ Ω m² in the ab plane and 13.3 along c, with a harmonic mean of 12.8."]}, "run_times": {"this_property": ["r²SCAN single point with band energies, 7 runs (16 atoms, 288 k-points): from 10 s (bands at 54 k-points) to 40 s (bands at 320 k-points) on 16 vCPUs (AMD EPYC), summing to 3.0 min.", "BoltzTraP2, band interpolation and Boltzmann transport, 4 runs (16 atoms, 9 bands): from 6 s (88 irreducible k-points) to 9 s (616 irreducible k-points) on 4 vCPUs (AMD EPYC), summing to 30 s.", "Together these used 50 vCPU-minutes."]}}